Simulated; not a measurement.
{"formula": "Rb2Rh2US6", "space_group": "C2/m", "property": "relaxed structure and formation energy", "method": {"name": "r²SCAN", "program": "dft", "known_error": "On compounds of Pa to Cm in our tests, with or without rVV10, it missed over 50 measured formation enthalpies by 0.07 to 0.08 eV per atom and 147 volumes by 2.2% on average. Its competing phases and elements may have used any of our builds. Put on one zero, their energies agreed within 0.13 meV per atom in nine of ten, but about one magnetic run in fifty ended in another state."}, "notes": ["A learned potential took the relaxation's first steps, and DFT finished it. No distortion of lower symmetry was looked for, except any that an order of spins or orbitals brings, so the crystal may be unstable against one.", "The values with spin–orbit coupling rest on a further run, with no atom moved and the spins started along c. All the others leave it out. With Pa to Cm we haven't tested the coupling's effect on the formation energy against measurement, and it can differ much between functionals and between programs.", "The hull is built from a list of measured and predicted phases of these elements, in the same method. Most of those were relaxed by a learned potential and then loosely by DFT, which in a few left the potential's cell as it was.", "In our tests the cohesive energies of 22 transition metals missed by 0.4 eV per atom on average, and a compound carries its elements' errors in proportion.", "In our tests the cohesive energies of Th to Cm missed by up to 1 eV per atom.", "A label such as S1 counts that element's sites, in the structure's order.", "The formation energy is relative to bcc Rb, fcc Rh, α-U and orthorhombic S₈.", "Our list of phases has no other structure of this formula, so none was compared.", "A partly filled 5f shell has several states in r²SCAN, and a calculation can end in one that is up to 0.1 eV per atom above the lowest, with another gap and another ranking of the magnetic orders.", "The moments on uranium are the spins alone, without the orbital moment, which opposes the spin and is usually as large or larger. The real moments on uranium, and their order, may be quite different, or they may vanish.", "Uranium has no stable isotope, so this crystal is radioactive.", "Its gap is called direct or indirect in the zone of the magnetic cell, which is twice as large as the crystal's primitive cell and folds its bands. r²SCAN puts the filled 5f levels of uranium too high and the empty ones too low, so the real gap may be much wider than r²SCAN's.", "Its two gaps alone don't show whether spin–orbit coupling has inverted the bands.", "r²SCAN can choose the wrong magnetic order, or give one to a crystal that really has none."], "structure": {"cell": {"a": 6.161, "b": 10.976, "c": 8.132, "beta": 103.75}, "sites": [["Rb", "4g", 0, 0.1594, 0], ["Rh", "4h", 0, 0.3344, 0.5], ["U", "2c", 0, 0, 0.5], ["S", "4i", 0.315, 0, 0.3218], ["S", "8j", 0.235, 0.1835, 0.6747]], "relaxed_in": "r²SCAN", "before_relaxation": {"source": "a calculated one from the Alexandria database", "space_group": "C2/m", "cell": {"a": 6.179, "b": 10.888, "c": 8.186, "beta": 103.75}, "sites": [["Rb", "4g", 0, 0.1614, 0], ["Rh", "4h", 0, 0.3338, 0.5], ["U", "2c", 0, 0, 0.5], ["S", "4i", 0.3084, 0, 0.3224], ["S", "8j", 0.2344, 0.1803, 0.6755]]}}, "values": {"formation_energy_eV_per_atom": -1.208, "energy_above_hull_meV_per_atom": 13, "cohesive_energy_eV_per_atom": 4.44, "band_gap_eV": 0.36, "gap_is_direct": false, "least_direct_gap_eV": 0.38, "density_g_per_cm3": 5.02, "volume_Å3_per_atom": 24.28, "magnetic_order": "antiferromagnetic", "kind_of_order_is_decided_in_this_method": true, "net_moment_μB_per_formula_unit": 0.0, "formation_energy_with_spin_orbit_eV_per_atom": -1.21, "band_gap_with_spin_orbit_eV": 0.27, "dimensions_of_bonding": 3, "is_polar": false, "nearest_neighbours_Å": {"Rh–S": 2.41, "U–S": 2.68, "Rb–S": 3.25}, "neighbours": {"Rb": "6 S (2 at 3.25, 2 at 3.31 and 2 at 3.36 Å)", "Rh": "6 S (2 at 2.41, 2 at 2.42 and 2 at 2.43 Å) [RhS₆ octahedron, angles 83 to 97°]", "U": "6 S at 2.68 Å [US₆ octahedron, angles 83 to 97°]", "S1": "2 Rh at 2.43 Å (97° apart), 1 U at 2.68 Å and 2 Rb at 3.36 Å", "S2": "2 Rh at 2.41 and 2.42 Å (96° apart), 1 U at 2.68 Å and 2 Rb at 3.25 and 3.31 Å"}, "shortest_distances_of_other_pairs_Å": {"Rb–Rb": 3.5, "Rh–U": 3.58, "Rh–Rh": 3.59}, "lowest_mixture_of_other_formulas": [{"formula": "Rb2US3", "space_group": "C2/m", "share_of_atoms": 0.545, "formation_energy_eV_per_atom": -1.717, "structure_is_by_analogy": true}, {"formula": "Rh2S3", "space_group": "Pbcn", "share_of_atoms": 0.455, "formation_energy_eV_per_atom": -0.626, "structure_is_from": "the Materials Project"}], "energy_above_that_mixture_meV_per_atom": 13}, "notes_on_the_results": {"notes": ["Through its 6 S, Rh shares edges with 3 Rh and 3 U. Through its 6 S, U shares edges with 6 Rh. That count leaves out Rb."]}, "run_times": {"relaxation_and_ground_state": ["The learned potential PET-OMat, first guess at the structure, which DFT may not use (11 atoms): 7 s on 4 vCPUs (Intel Xeon).", "r²SCAN single point, 2 runs (11 atoms): 22 s (120 k-points, light settings) and 29 s (40 k-points, spin-polarised) on 4 vCPUs (Intel Xeon).", "r²SCAN single point, 13 runs (spin-polarised): from 11 s (11 atoms, 144 k-points, light settings) to 2.0 min (22 atoms, 180 k-points) on 16 vCPUs, summing to 8.1 min.", "r²SCAN relaxation, 2 runs (spin-polarised): 3.9 min (11 atoms, 180 k-points, 6 steps) and 4.6 min (22 atoms, 45 k-points, 4 steps) on 16 vCPUs (Intel Xeon).", "r²SCAN single point with band energies, 4 runs (22 atoms, spin-polarised): from 14 s (24 k-points, bands at 15 k-points) to 3.3 min (180 k-points, bands at 154 k-points) on 16 vCPUs, summing to 6.9 min.", "r²SCAN+SOC single point with band energies, 2 runs (22 atoms, 24 k-points): 2.1 min (bands at 15 k-points) and 2.3 min (with a search for the band edges over many further k-points) on 16 vCPUs (Intel Xeon).", "Together these used 7.5 vCPU-hours."]}}